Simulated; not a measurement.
{"formula": "Cd2TeSe", "space_group": "P-4m2", "property": "band gap's change with temperature", "method": {"name": "the non-adiabatic theory of Allen, Heine and Cardona, with r²SCAN's electrons and harmonic phonons from displaced atoms in a supercell", "program": "VASP 6.6.1, with our DFT code for the Born charges, the electronic permittivity and the expansion's effect on the gap; UPET 0.3.1 for the learned potentials; phonopy 4.13.0 to test the phonons; and our own scripts for the force constants, the longest polar waves, Fröhlich's estimate and the expansion", "known_error": "In our tests on tetrahedral group IV, III–V and II–VI semiconductors, 12 slopes near 300 K were typically 12% off measurement, mostly too gentle, and 15 zero-point shifts 40% off (most against the values in Miglio et al., arXiv:2011.12765), mostly too large in size, but other crystals may err far more: in LiH the method missed nearly all of the gap's measured fall from 0 to 300 K."}, "notes": ["Each shift, and each change of the cell, is from the static crystal, whose atoms are at rest. A band edge's shift is positive upward in energy. The edges' wave vectors are the ground state's, and a real or warm crystal may order its valleys otherwise. Excitons, spin–orbit coupling and the phonons' anharmonicity are left out.", "The thermal expansion is by the quasi-harmonic approximation to first order, in the learned potential PET-OMAD, on a structure that the potential relaxed and DFT didn't. Its strains are put on the cell that is given, and DFT gives their effect on the gap.", "Such potentials' expansions are typically 10 to 20% off measurement, and sometimes far more, and they often err on which axis expands more.", "The phonons were calculated in one supercell, of 64 atoms and with one wave vector for its electrons, and interpolated to a mesh of 26×26×18, with a correction for longer polar waves.", "The interpolation has the atoms' dipoles but not their quadrupoles, which overstates the piezoelectric coupling to sound, and can steepen the gap's fall by a few hundredths of a meV/K.", "With Te, spin–orbit coupling can change an edge and its shift.", "The vibrations are calculated without rVV10, in the cell that was relaxed with it.", "Fröhlich's binding, αħω, is what the field of the polar phonons alone would give a carrier at its band edge, and is only for comparison. Its mass is the square of the mean of √m over directions and over the edge's bands, a polar phonon's energy from the edge.", "The remaining notes are on the crystal's structure and ground state.", "Without spin–orbit coupling, a narrow gap in r²SCAN+rVV10 of a compound of Sb, Te, Hg or Tl can be too wide as well as too narrow.", "With spin–orbit coupling a gap in r²SCAN+rVV10 is usually too narrow, so it needn't be nearer the real one than the gap without."], "caution": "Some of these results are doubtful; see the notes after them.", "structure": {"cell": {"a": 4.47, "c": 6.284}, "sites": [["Cd", "2g", 0, 0.5, 0.2679], ["Te", "1a", 0, 0, 0], ["Se", "1c", 0.5, 0.5, 0.5]], "relaxed_in": "r²SCAN+rVV10", "starting_structure": "a calculated one from the Materials Project"}, "values": {"slope_at_300_K_meV_per_K": null, "zero_point_shift_meV": null, "shift_at_300_K_meV": null, "change_from_0_to_300_K_meV": null, "band_gap_at_300_K_in_r²SCAN+rVV10_eV": null, "by_vibrations_at_a_fixed_lattice": {"slope_at_300_K_meV_per_K": -0.29, "zero_point_shift_meV": -39, "shift_at_300_K_meV": -109}, "valence_edge_at_a_fixed_lattice": {"at": "Γ", "slope_at_300_K_meV_per_K": 0.18, "zero_point_shift_meV": 25, "shift_at_300_K_meV": 67}, "conduction_edge_at_a_fixed_lattice": {"at": "Γ", "slope_at_300_K_meV_per_K": -0.11, "zero_point_shift_meV": -14, "shift_at_300_K_meV": -42}, "frohlich_coupling": {"hole": 0.75, "electron": 0.33}, "frohlich_binding_meV": {"hole": 17, "electron": 7}, "frohlich_mass_m_e": {"hole": 0.49, "electron": 0.091}, "mean_electronic_permittivity": 7.1, "mean_static_permittivity": 10.4, "mean_polar_phonon_meV": 23, "mean_phonon_meV": 14, "rms_displacement_along_one_axis_pm": {"Se": {"0 K": 4.6, "300 K": 12.8}, "Cd": {"0 K": 4.8, "300 K": 14.9}, "Te": {"0 K": 4.2, "300 K": 12.9}}}, "ground_state": {"method": "r²SCAN+rVV10", "program": "our DFT code", "energy_above_hull_meV_per_atom": 15, "band_gap_eV": 0.92, "band_gap_with_spin_orbit_eV": 0.7, "magnetic_order": "none"}, "notes_on_the_results": {"notes": ["The expansion changes the volume by +0.32% at 0 K and +0.52% at 300 K, by which temperature it has changed a by +0.25% and c by +0.01%.", "That would move the gap by −6 meV at 0 K and −7 meV at 300 K, with a slope of −0.019 meV/K.", "A check by a second learned potential gave no usable result.", "With that expansion the gap's shifts at 0 and 300 K would be −45 and −116 meV, with a slope of −0.311 meV/K. Those totals are too unsure to be among the values, and the shifts at a fixed lattice aren't those of a real crystal.", "Halving that mesh moves the shifts at 0 and 300 K by 9 and 1 meV, and the slope by 0.04 meV/K.", "In VASP's runs for the vibrations, the gap between the wave vectors of the ground state's edges is 0.95 eV before any shift."]}, "run_times": {"this_property": ["Our DFT code, r²SCAN single point (4 atoms, 245 k-points): 7 s on 4 vCPUs (AMD EPYC).", "Our DFT code, r²SCAN DFPT permittivity and Born charges with their ground state (4 atoms, 245 k-points, 1,296-point k-mesh for the density and further k-points of its own for the field's response): 49 s on 4 vCPUs (Intel Xeon 6975P-C).", "The learned potential PET-OMAD, relaxation, and quasi-harmonic phonons in supercells (4-atom unit cell): 60 s on 4 vCPUs (AMD EPYC).", "Our DFT code, r²SCAN+rVV10 single point, 4 runs (4 atoms, 294 k-points): 8 s each on 4 vCPUs (AMD EPYC), summing to 32 s.", "Our DFT code, r²SCAN+rVV10 single point with band energies, 4 runs (4 atoms, 245 k-points, bands at 42 k-points): 9 to 10 s each on 4 vCPUs (AMD EPYC), summing to 38 s.", "The learned potential PET-MAD, relaxation, and quasi-harmonic phonons in supercells (4-atom unit cell): 90 s on 4 vCPUs (AMD EPYC)."]}}